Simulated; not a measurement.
{"formula": "NaNiAsO4", "space_group": "R-3", "property": "lattice thermal conductivity", "of": {"temperature_K": 600}, "method": {"name": "the phonons' Boltzmann equation by relaxation times, with three-phonon and isotope scattering but none by spins, and wave-like tunnelling between branches, on forces from r²SCAN+U", "program": "The DFT code and phono3py 4.13, with our own scripts for the force constants", "known_error": "In our tests near 300 K, some in PBEsol, crystals that were too anharmonic for this method or had imaginary modes came out at 0.3 to 4 times the measured value."}, "notes": ["The crystal is taken as perfectly ordered, and any mixing of its elements on one kind of site, as in a solid solution, would usually lower the conductivity, and greatly if their masses differ widely.", "An element's sites are numbered in the order in which the structure lists them.", "Wavevectors q are in the reciprocal axes of the conventional cell.", "The remaining notes are on the crystal's structure and ground state.", "In our tests on oxides of divalent Mn or Ni, the gap in r²SCAN with a U was mostly too narrow, by up to 1.8 eV.", "r²SCAN+U can choose the wrong magnetic order, or give one to a crystal that really has none."], "caution": "Some of these results are doubtful; see the notes after them.", "values": {"conductivity_W_per_m_K": null}, "structure": {"cell": {"a": 4.955, "c": 26.396}, "sites": [["Na", "6c", 0, 0, 0.2129], ["Ni", "6c", 0, 0, 0.3357], ["As", "6c", 0, 0, 0.0664], ["O", "6c", 0, 0, 0.129], ["O", "18f", -0.0007, 0.3434, 0.3791]], "relaxed_in": "r²SCAN+U (U = 2.4 eV on Ni)", "starting_structure": "a calculated one from the Materials Project"}, "ground_state": {"method": "r²SCAN+U", "program": "dft", "energy_above_hull_meV_per_atom": 0, "magnetic_order": "antiferromagnetic"}, "notes_on_the_results": {"notes": ["The conductivity isn't settled, since the fitted force constants give imaginary phonons, among them one of 39i cm⁻¹ at q = (1/3, 1/3, 0) (in the Brillouin zone of R-3), moving the atoms mostly perpendicular to c, with 55% of its kinetic energy on Na and 40% on O (33% on O1), so the crystal may be unstable at 0 K in this method, though the error from the fit or the k-points can be as large in a soft mode.", "With the imaginary modes simply left out, phono3py gives 0.95 W/(m K) at 600 K, as a mean over directions, with principal values from 0.91 to 1.0. That is by relaxation times and tunnelling, and without four-phonon scattering. It may be far off, and counts as no value. In our test in DFT, five real crystals with modes of up to 110i cm⁻¹ came out at 0.3 to 1.9 times their measured conductivities.", "The forces are those of the antiferromagnetic state that was calculated, at 0 K. Its spins then have less symmetry than the crystal, so the fit averages the force constants over their domains, and misses the harmonic forces by 0.8%. Heat that the spins carry is left out, and so is their scattering of phonons. That scattering would lower the lattice's part, above all where the spins are disordered. In our test at 300 K, MnF₂, MnO and MnTe, and NiO and Fe₂O₃ with a U, came out at 0.7 to 1.4 times their measured conductivities, but Cr₂O₃ at 3.4 times.", "A separate calculation of its harmonic spectrum, by frozen waves, found no imaginary mode at its own wavevectors."]}, "run_times": {"this_property": ["Drawing of randomly displaced supercells: 2 s on 4 vCPUs (AMD EPYC).", "r²SCAN+U single point, 54 runs (spin-polarised): from 19 s (84 atoms, 4 k-points) to 2.0 min (140 atoms, 2×2×2 k-mesh) on 16 vCPUs (AMD EPYC), summing to 39 min.", "PBEsol+U single point, 2 runs (28 atoms, spin-polarised): 9 s (24 k-points) and 24 s (120 k-points) on 16 vCPUs (AMD EPYC).", "PBEsol+U relaxation (28 atoms, 24 k-points, spin-polarised, 5 steps): 19 s on 16 vCPUs (AMD EPYC).", "PBEsol+U single point with band energies, 2 runs (28 atoms, 120 k-points, spin-polarised): 29 s (bands at 23 k-points) and 56 s (bands at 131 k-points) on 16 vCPUs (AMD EPYC).", "PBEsol+U DFPT permittivity and Born charges with their ground state (28 atoms, 24 k-points, further k-points of its own for the field's response, spin-polarised): 71 s on 16 vCPUs (AMD EPYC).", "phono3py, harmonic phonons, after a fit of force constants to given forces (14 atoms, 729 q-points): 65 s on 16 vCPUs (AMD EPYC).", "phono3py, phonon Boltzmann transport by relaxation times with three-phonon scattering, after a fit of force constants to given forces (14 atoms, 729 q-points): 5.0 min on 16 vCPUs (AMD EPYC).", "Together these used 13 vCPU-hours."]}}